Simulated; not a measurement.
{"formula": "Li2AgPtCl8", "space_group": "P-1", "property": "altermagnetism and spin splitting", "method": {"name": "r²SCAN", "program": "dft", "known_error": "Its classing of a given order agreed with a second analysis for all 137 antiferromagnets in our tests, so it is as sure as the calculated order and structure."}, "notes": ["The values leave out spin–orbit coupling.", "The remaining notes are on the crystal's structure and ground state.", "r²SCAN can choose the wrong magnetic order, or give one to a crystal that really has none."], "caution": "The crystal's structure or ground state is in some doubt; see the notes after the results.", "structure": {"cell": {"a": 6.066, "b": 6.326, "c": 7.669, "alpha": 83.43, "beta": 81.71, "gamma": 77.76}, "sites": [["Li", "2i", 0.4326, 0.4456, 0.2537], ["Ag", "1a", 0, 0, 0], ["Pt", "1b", 0, 0, 0.5], ["Cl", "2i", 0.1802, 0.1373, 0.6969], ["Cl", "2i", 0.2256, 0.1449, 0.2632], ["Cl", "2i", 0.2707, 0.6752, 0.5105], ["Cl", "2i", 0.2936, 0.6759, 0.9988]], "relaxed_in": "r²SCAN", "starting_structure": "a calculated one from the Alexandria database"}, "values": {"is_altermagnet": false, "largest_spin_moment_within_a_sphere_μB": 0.27}, "ground_state": {"method": "r²SCAN", "program": "dft", "energy_above_hull_meV_per_atom": 56, "magnetic_order": "antiferromagnetic"}, "notes_on_the_results": {"notes": ["In the calculated order, spins are parallel out to 6.07 Å, and opposed in all of the Ag–Ag pairs at 6.33 Å and in none at 7.67 Å. The real crystal's pattern can be another.", "It isn't an altermagnet, since a translation takes one spin's atoms to the other's, which makes the two spins' bands the same at every k-point. None of the orders that were searched is one.", "The remaining notes are on the crystal's structure and ground state.", "Against the structure on which the magnetic orders were first compared, the lowest one's relaxation shifts atoms by up to 0.06 Å.", "In r²SCAN, a gap as narrow as this crystal's is often half the real one, or less."]}}